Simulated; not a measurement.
{"formula": "HoCoO3", "space_group": "Pnma", "property": "the paramagnet's gap, local moments and mass enhancement, from its d electrons' repulsion", "method": {"name": "DFT+DMFT, starting from the crystal as relaxed in r²SCAN+U (U = 2.3 eV on Co)", "program": "w2dynamics 1.1.5; Quantum ESPRESSO 7.5; TRIQS 4.0.2", "settings": {"double_counting": "following", "kelvin": 600, "anion_u": true}, "run_in": "r²SCAN+DMFT at 600 K", "by_quantity": ["band gap: r²SCAN+DMFT at 600 K, paramagnetic"], "in_general": "Dynamical mean-field theory solves open d shells' density–density repulsion by quantum Monte Carlo, without magnetic order, spin–orbit coupling or correlations between atoms. It starts from DFT, with a fixed U lowering anions' p levels. U is from linear response (±0.5 eV), and J 70% of the atom's. Gaps are mostly within 1 eV of measurement (Fe₂O₃'s is nearly doubled), γ within about threefold. Some Mott insulators stay metallic. Its bands are r²SCAN's, or PBEsol's if that loop fails, lets a d count run away or loses a high spin. In our tests, whose pseudopotentials kept their model core charges, its gaps on r²SCAN's and PBEsol's bands differed by up to about 0.8 eV, either way. On r²SCAN's bands with those pseudopotentials, over a third of the high-spin oxides of Mn, Fe and Co didn't settle, and so got no values. On PBEsol's, the fluoride MnF₂'s gap is 2 to 4 eV too narrow. Quantum ESPRESSO gives the bands and U. TRIQS gives the orbitals and lattice sums, and w2dynamics the Monte Carlo, which TRIQS repeats. Our own scripts run the loop, fit the self-energy, and derive gaps, masses and γ.", "caveats": ["A broad band may give none, though it holds many states. The gap is found from a self-energy that is continued from imaginary frequencies, so gaps that differ by under about 0.4 eV may differ only by noise.", "Hund's coupling, the double counting and the use of a U on anions were chosen here to suit measured gaps, masses and heat capacities, perhaps including this crystal's.", "Our PAW files hold the 4f electrons of Ho in the core, as those of a trivalent ion, so its 4f moments and levels are left out unless a method treats that shell by name."]}, "values": {"paramagnet's_state_by_DMFT_(insulator_semimetal_bad_metal_damped_metal_or_Fermi_liquid)": "insulator", "paramagnet's_gap_by_DMFT_in_eV": 2.2, "magnetic_ions'_share_of_the_states_at_the_poorer_edge_of_the_gap_by_DMFT_taken_as_0_if_there_is_no_gap_or_a_wide_band_sets_it_in_%": 0, "mass_enhancement_by_DMFT": null, "electronic_heat_capacity_coefficient_γ_by_DMFT_per_formula_unit_in_mJ/(mol_K²)": null, "paramagnet's_largest_lasting_local_moment_along_one_axis_by_DMFT_in_μB": 0.0, "largest_instantaneous_local_moment_along_one_axis_by_DMFT_in_μB": 0.93}, "structure": {"cell": {"a": 5.403, "b": 7.334, "c": 5.105}, "sites": [["Ho", "4c", 0.0714, 0.25, 0.4805], ["Co", "4a", 0, 0, 0], ["O", "4c", 0.4725, 0.25, 0.6], ["O", "8d", 0.1991, 0.5503, 0.6935]], "relaxed_in": "r²SCAN+U (U = 2.3 eV on Co)", "starting_structure": "a measured one from the Crystallography Open Database"}, "notes_on_the_results": {"notes": ["The paramagnet is an insulator, with a gap of 2.2 eV, where the bands have a gap of 1.0 eV. In their nearest 0.5 eV, the main bodies of states are 78% Co d on the filled side and 85% Co d on the empty one.", "Co's d shell holds 6.90 electrons with its share of the bonds (7.08 in the bands), and that number fluctuates by ±0.70. Electrons in each orbital, lowest level first: t₂g 1.98; t₂g 1.99; t₂g 1.99; eg 0.46; eg 0.47.", "Co's moment is 0.93 μB at any instant, as a root mean square along one axis, and 0.03 μB of that lasts rather than being screened. Its d states peak at about −1.3 and +1.5 eV from the middle of the gap. Peaks that lie over 1 eV away are rough, and may merge. A broad band may give none, though it holds many states. The gap is found from a self-energy that is continued from imaginary frequencies, so gaps that differ by under about 0.4 eV may differ only by noise."]}, "run_times": {"this_calculation": ["Quantum ESPRESSO, DFPT@PBEsol linear-response Hubbard U with its ground state (20 atoms, 1 perturbed atom, coarse k- and q-meshes): 19 min on 16 vCPUs (Intel Xeon)."]}}